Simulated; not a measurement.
{"series": "A free film of a compound in the phase tetragonal (P4₂/nmc) with (001) faces, 6 layers of cations thick, at its crystal's own lattice, with 1 × (H2O taken up) on each face of the cell", "what_changes": "the compound", "about": "These values are gathered from the members' own records, and the series may have further members that aren't given here. A pair of members is compared in the methods that have both. The methods disagree on it if two put it in opposite orders, each by more than any stated margin, and it's otherwise too close to tell if one is within that margin. Signs are counted likewise. A percentage is null where the mean size is within the margin. Agreement between methods doesn't show that they're right.", "quantities": [{"quantity": "the film's energy over the compound's usual crystal, against free H2O at 0 K, in meV per cation", "methods_and_checks": ["Single points, in VASP unless another code is named, on r²SCAN+rVV10 structures that the learned potential PET-MAD searched, at 0 K with static nuclei. One-shot HSE06 is HSE06's energy and levels on r²SCAN+rVV10's orbitals, without self-consistency. r²SCAN+rVV10's adsorption energies of water, with no vibrations, against 10 heats measured on oxides' powders: 39% off on average (our mark is 25%), and 10 are too large in size; the changes between them are 59% off (mark 50%), and 26 of 33 go the right way. This missed our marks. r²SCAN+rVV10's adsorption energies of water and ammonia, with no vibrations, against 6 from thermal desorption off single faces of TiO2 and MgO: 24% off on average (our mark is 25%), and 5 are too large in size; the changes between them are 40% off (mark 50%), and 6 of 6 go the right way. This met our marks. r²SCAN+rVV10's surface energies with water, against 7 measured on powders: 62% off on average (our mark is 25%), and 0 are too large in size; the changes between them are 92% off (mark 50%), and 13 of 17 go the right way. This missed our marks. A search with twice the effort, from another seed, found a lower form, by over 0.02 J/m², in 3 of 34 films with an ending or moved ions that keep their phase. The largest gain was 0.09 J/m², or 8% of their mean surface energy. The records give the forms so found, but a film with no such start may have missed as much."], "members": [{"member": "HfO2", "note": "It has left its phase, as it was cut, and its middle fits the polar orthorhombic (Pca2₁) crystal. The bare film that its change counts from is only metastable, 0.19 J/m² over one that has left the phase, in r²SCAN+rVV10.", "r²SCAN+rVV10": 201.8, "r²SCAN": 175.9, "PBEsol": 158.9, "LDA": 135.2, "one-shot HSE06": 182.9, "HSE06": 182.1}, {"member": "ZrO2", "note": "It has left its phase, as it was cut, and its middle fits the polar orthorhombic (Pca2₁) crystal. The bare film that its change counts from is only metastable, 0.03 J/m² over one that has left the phase, in r²SCAN+rVV10.", "r²SCAN+rVV10": 174.0, "r²SCAN": 150.0, "PBEsol": 139.9, "LDA": 116.2, "one-shot HSE06": 161.4, "HSE06": 160.9}, {"member": "Hf0.5Zr0.5O2", "note": "It has left its phase, as it was cut, and its middle fits the polar orthorhombic (Pca2₁) crystal. The bare film that its change counts from is only metastable, 0.13 J/m² over one that has left the phase, in r²SCAN+rVV10.", "r²SCAN+rVV10": 186.5, "r²SCAN": 161.4, "PBEsol": 148.7, "LDA": 125.4, "one-shot HSE06": 171.0, "HSE06": 170.3}], "agreement": {"margin": 3.0, "all methods": {"on_each_member's_sign": {"agree": 3, "disagree": 0}, "on_each_pair's_order": {"agree": 3, "disagree": 0}}, "r²SCAN against r²SCAN+rVV10": {"on_each_member's_sign": {"agree": 3, "disagree": 0}, "on_each_pair's_order": {"agree": 3, "disagree": 0}, "mean_difference": -25.0, "mean_absolute_difference_as_percent_of_the_mean_size": 13.3, "mean_absolute_difference_in_changes_between_members_as_percent_of_their_mean_size": 6.8}, "PBEsol against r²SCAN+rVV10": {"on_each_member's_sign": {"agree": 3, "disagree": 0}, "on_each_pair's_order": {"agree": 3, "disagree": 0}, "mean_difference": -38.3, "mean_absolute_difference_as_percent_of_the_mean_size": 20.4, "mean_absolute_difference_in_changes_between_members_as_percent_of_their_mean_size": 31.7}, "LDA against r²SCAN+rVV10": {"on_each_member's_sign": {"agree": 3, "disagree": 0}, "on_each_pair's_order": {"agree": 3, "disagree": 0}, "mean_difference": -61.8, "mean_absolute_difference_as_percent_of_the_mean_size": 33.0, "mean_absolute_difference_in_changes_between_members_as_percent_of_their_mean_size": 31.7}, "one-shot HSE06 against r²SCAN+rVV10": {"on_each_member's_sign": {"agree": 3, "disagree": 0}, "on_each_pair's_order": {"agree": 3, "disagree": 0}, "mean_difference": -15.7, "mean_absolute_difference_as_percent_of_the_mean_size": 8.4, "mean_absolute_difference_in_changes_between_members_as_percent_of_their_mean_size": 22.7}, "HSE06 against r²SCAN+rVV10": {"on_each_member's_sign": {"agree": 3, "disagree": 0}, "on_each_pair's_order": {"agree": 3, "disagree": 0}, "mean_difference": -16.3, "mean_absolute_difference_as_percent_of_the_mean_size": 8.7, "mean_absolute_difference_in_changes_between_members_as_percent_of_their_mean_size": 23.7}}}, {"quantity": "the film's gap, in eV", "methods_and_checks": ["Single points, in VASP unless another code is named, on r²SCAN+rVV10 structures that the learned potential PET-MAD searched, at 0 K with static nuclei. One-shot HSE06 is HSE06's energy and levels on r²SCAN+rVV10's orbitals, without self-consistency. The crystals' ionisation energies in HSE06, one-shot or self-consistent, against 9 from photoemission on oxides and GaN: 7% off on average (our mark is 10%), and 3 are too large in size; the changes between them are 71% off (mark 50%), and 24 of 27 go the right way. This missed our marks. A search with twice the effort, from another seed, found a lower form, by over 0.02 J/m², in 3 of 34 films with an ending or moved ions that keep their phase. The largest gain was 0.09 J/m², or 8% of their mean surface energy. The records give the forms so found, but a film with no such start may have missed as much. With hydrogen on the faces, the levels depend on which of several nearly tied arrangements is lowest. In 33 of our first 94 watered films with several forms, those within 0.1 eV of each other differed by over 0.5 eV in the vacuum's step, and by up to 1.9 eV, or 30% of an ionisation energy. One-shot gaps are wider than self-consistent ones by 10% in TiO2, 32% in CeO2, and within 5% of them in our other compounds that had both."], "members": [{"member": "HfO2", "note": "It has left its phase, as it was cut, and its middle fits the polar orthorhombic (Pca2₁) crystal. The bare film that its change counts from is only metastable, 0.19 J/m² over one that has left the phase, in r²SCAN+rVV10.", "r²SCAN+rVV10": 4.88, "one-shot HSE06": 6.15, "HSE06": 6.03}, {"member": "ZrO2", "note": "It has left its phase, as it was cut, and its middle fits the polar orthorhombic (Pca2₁) crystal. The bare film that its change counts from is only metastable, 0.03 J/m² over one that has left the phase, in r²SCAN+rVV10.", "r²SCAN+rVV10": 4.44, "one-shot HSE06": 5.69, "HSE06": 5.57}, {"member": "Hf0.5Zr0.5O2", "note": "It has left its phase, as it was cut, and its middle fits the polar orthorhombic (Pca2₁) crystal. The bare film that its change counts from is only metastable, 0.13 J/m² over one that has left the phase, in r²SCAN+rVV10.", "r²SCAN+rVV10": 4.38, "one-shot HSE06": 5.64, "HSE06": 5.52}], "agreement": {"margin": 0.05, "all methods": {"on_each_member's_sign": {"agree": 3, "disagree": 0}, "on_each_pair's_order": {"agree": 2, "disagree": 0, "too_close_to_tell": 1}}, "one-shot HSE06 against r²SCAN+rVV10": {"on_each_member's_sign": {"agree": 3, "disagree": 0}, "on_each_pair's_order": {"agree": 2, "disagree": 0, "too_close_to_tell": 1}, "mean_difference": 1.26, "mean_absolute_difference_as_percent_of_the_mean_size": 27.6, "mean_absolute_difference_in_changes_between_members_as_percent_of_their_mean_size": 4.0}, "HSE06 against r²SCAN+rVV10": {"on_each_member's_sign": {"agree": 3, "disagree": 0}, "on_each_pair's_order": {"agree": 2, "disagree": 0, "too_close_to_tell": 1}, "mean_difference": 1.14, "mean_absolute_difference_as_percent_of_the_mean_size": 25.0, "mean_absolute_difference_in_changes_between_members_as_percent_of_their_mean_size": 4.0}}}, {"quantity": "the energy of the change from the bare film, against free H2O at 0 K, in eV for each (H2O taken up)", "methods_and_checks": ["Single points, in VASP unless another code is named, on r²SCAN+rVV10 structures that the learned potential PET-MAD searched, at 0 K with static nuclei. One-shot HSE06 is HSE06's energy and levels on r²SCAN+rVV10's orbitals, without self-consistency. r²SCAN+rVV10's adsorption energies of water, with no vibrations, against 10 heats measured on oxides' powders: 39% off on average (our mark is 25%), and 10 are too large in size; the changes between them are 59% off (mark 50%), and 26 of 33 go the right way. This missed our marks. r²SCAN+rVV10's adsorption energies of water and ammonia, with no vibrations, against 6 from thermal desorption off single faces of TiO2 and MgO: 24% off on average (our mark is 25%), and 5 are too large in size; the changes between them are 40% off (mark 50%), and 6 of 6 go the right way. This met our marks. r²SCAN+rVV10's surface energies with water, against 7 measured on powders: 62% off on average (our mark is 25%), and 0 are too large in size; the changes between them are 92% off (mark 50%), and 13 of 17 go the right way. This missed our marks. A search with twice the effort, from another seed, found a lower form, by over 0.02 J/m², in 3 of 34 films with an ending or moved ions that keep their phase. The largest gain was 0.09 J/m², or 8% of their mean surface energy. The records give the forms so found, but a film with no such start may have missed as much."], "members": [{"member": "HfO2", "note": "It has left its phase, as it was cut, and its middle fits the polar orthorhombic (Pca2₁) crystal. The bare film that its change counts from is only metastable, 0.19 J/m² over one that has left the phase, in r²SCAN+rVV10.", "r²SCAN+rVV10": -2.372, "r²SCAN": -2.187, "PBEsol": -2.146, "LDA": -2.65, "one-shot HSE06": -1.95, "HSE06": -1.945}, {"member": "ZrO2", "note": "It has left its phase, as it was cut, and its middle fits the polar orthorhombic (Pca2₁) crystal. The bare film that its change counts from is only metastable, 0.03 J/m² over one that has left the phase, in r²SCAN+rVV10.", "r²SCAN+rVV10": -1.981, "r²SCAN": -1.812, "PBEsol": -1.816, "LDA": -2.315, "one-shot HSE06": -1.659, "HSE06": -1.66}, {"member": "Hf0.5Zr0.5O2", "note": "It has left its phase, as it was cut, and its middle fits the polar orthorhombic (Pca2₁) crystal. The bare film that its change counts from is only metastable, 0.13 J/m² over one that has left the phase, in r²SCAN+rVV10.", "r²SCAN+rVV10": -2.172, "r²SCAN": -1.996, "PBEsol": -1.98, "LDA": -2.481, "one-shot HSE06": -1.804, "HSE06": -1.802}], "agreement": {"margin": 0.03, "all methods": {"on_each_member's_sign": {"agree": 3, "disagree": 0}, "on_each_pair's_order": {"agree": 3, "disagree": 0}}, "r²SCAN against r²SCAN+rVV10": {"on_each_member's_sign": {"agree": 3, "disagree": 0}, "on_each_pair's_order": {"agree": 3, "disagree": 0}, "mean_difference": 0.177, "mean_absolute_difference_as_percent_of_the_mean_size": 8.1, "mean_absolute_difference_in_changes_between_members_as_percent_of_their_mean_size": 4.1}, "PBEsol against r²SCAN+rVV10": {"on_each_member's_sign": {"agree": 3, "disagree": 0}, "on_each_pair's_order": {"agree": 3, "disagree": 0}, "mean_difference": 0.194, "mean_absolute_difference_as_percent_of_the_mean_size": 8.9, "mean_absolute_difference_in_changes_between_members_as_percent_of_their_mean_size": 15.6}, "LDA against r²SCAN+rVV10": {"on_each_member's_sign": {"agree": 3, "disagree": 0}, "on_each_pair's_order": {"agree": 3, "disagree": 0}, "mean_difference": -0.307, "mean_absolute_difference_as_percent_of_the_mean_size": 14.1, "mean_absolute_difference_in_changes_between_members_as_percent_of_their_mean_size": 14.3}, "one-shot HSE06 against r²SCAN+rVV10": {"on_each_member's_sign": {"agree": 3, "disagree": 0}, "on_each_pair's_order": {"agree": 3, "disagree": 0}, "mean_difference": 0.371, "mean_absolute_difference_as_percent_of_the_mean_size": 17.0, "mean_absolute_difference_in_changes_between_members_as_percent_of_their_mean_size": 25.6}, "HSE06 against r²SCAN+rVV10": {"on_each_member's_sign": {"agree": 3, "disagree": 0}, "on_each_pair's_order": {"agree": 3, "disagree": 0}, "mean_difference": 0.373, "mean_absolute_difference_as_percent_of_the_mean_size": 17.1, "mean_absolute_difference_in_changes_between_members_as_percent_of_their_mean_size": 27.1}}}]}